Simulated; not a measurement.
{"material": "Si₀.₅Ge₀.₅/Si₀.₁₅₆₂₅Ge₀.₈₄₃₇₅ on Ge(001)", "family": "junctions of silicon, germanium and tin", "design": {"substrate": "Ge", "face": "001", "first": "Si0.5Ge0.5", "second": "Si0.15625Ge0.84375"}, "junction": "Si₀.₅Ge₀.₅/Si₀.₁₅₆₂₅Ge₀.₈₄₃₇₅ on Ge(001)", "substrate": "Ge", "face": "001", "method": "VASP. Each layer is strained to the substrate's lattice and relaxed in r²SCAN+rVV10. Its band edges are HSE06's, plus the shift that spin–orbit coupling gives the valence edge in r²SCAN. A superlattice of the two, relaxed in r²SCAN, lines them up. An alloy's conduction edge is the centre of its lowest unfolded valley. Its valence edge comes from the centre of its cell's three top levels, split again by the standard three-band formula, with its parents' calculated splitting under this strain and the cell's own strength of spin–orbit coupling.", "check_against_measurements": {"summary": "Against 19 measured junctions on (001), the barrier for holes missed by 0.10 eV on average, which passed narrowly. Most were measured by only one laboratory each, 17 have pure silicon as one side, and only three differ in tin, by up to 10%. The four barriers for electrons all join silicon to alloys with at most 35% germanium, so those in germanium-rich or tin alloys are unchecked, as are junctions of germanium with its tin alloys, the (110) face and the gaps.", "properties": {"barrier for holes": {"bar": "met", "least_change_taken_as_resolved": "0.2 eV"}, "barrier for electrons": {"bar": "missed, with only four measured junctions against the six needed, though those were 0.05 eV off on average", "least_change_taken_as_resolved": "0.2 eV"}}}, "limits": "The atoms are at rest and the interfaces abrupt. Each layer is taken as coherent and uniform, whether or not it could be grown so. This method's gaps are mostly too small, by up to about 0.3 eV in cubic III–V compounds, 0.5 in cubic II–VI ones and 0.9 in ZnO, so it can close a narrow gap that is really open. Against the centre of the top levels in cells of 256 atoms, in r²SCAN without spin–orbit coupling, an alloy's valence edge was mostly within 0.04 eV, but up to 0.12 too low in alloys of very unlike anions, whose highest, partly localised level lay up to 0.18 above it. The small cell also mixes the valleys, so the conduction edge can lie 0.3 eV above the cell's lowest level, and is then uncertain by about 0.1.", "definition": "A barrier is the step in energy that a carrier meets in passing from the first layer into the second, as the mean of the superlattice's two interfaces. For electrons it is the second layer's conduction edge less the first's, and for holes the first layer's valence edge less the second's.", "barriers_eV": {"HSE06": {"electrons": 0.366, "holes": -0.147}, "HSE06 with spin–orbit coupling": {"electrons": 0.366, "holes": -0.19}}, "alignment_as_calculated": "of type II, with electrons in the first layer and holes in the second, whose edges lie 0.48 eV apart, though its smaller barrier is near enough to zero for the method's error to change the type", "first_layer": {"material": "Si0.5Ge0.5", "cell": "one special quasirandom structure of 32 atoms", "unstrained_a_by_Vegards_law_A": 5.541, "mean_strain_in_plane_percent": 1.97, "strain_along_growth_axis_percent": -1.7, "mean_tensile_stress_in_plane_GPa": 3.3, "mean_bond_lengths_A": {"Ge–Ge": 2.46, "Si–Ge": 2.417, "Si–Si": 2.378}, "band_gap_eV": {"HSE06": 0.687, "HSE06 with spin–orbit coupling": 0.668}, "HSE06_valleys_above_conduction_edge_eV": {"Δ": [0.37, 0.37, 0.0], "X": [0.49, 0.49, 0.16], "L": [0.5, 0.5, 0.49, 0.49], "Γ": [1.38]}, "splitting_of_top_two_valence_bands_from_its_parents_under_this_strain_eV": 0.217, "small_cells_own_highest_level_above_the_valence_edge_eV": -0.006, "structure_before_relaxing": {"cell_A": [[7.99, 0.0, 0.0], [0.0, 7.99, 0.0], [0.0, 0.0, 10.881]], "symbols": ["Ge", "Si", "Ge", "Ge", "Ge", "Ge", "Si", "Ge", "Si", "Si", "Si", "Ge", "Si", "Ge", "Ge", "Ge", "Ge", "Si", "Si", "Si", "Ge", "Ge", "Ge", "Si", "Si", "Si", "Ge", "Si", "Si", "Ge", "Si", "Si"], "positions_A": [[0.0, 0.0, 0.68], [1.998, 0.0, 2.04], [1.998, 1.998, 3.4], [0.0, 1.998, 4.76], [0.0, 0.0, 6.121], [1.998, 0.0, 7.481], [1.998, 1.998, 8.841], [0.0, 1.998, 10.201], [0.0, 3.995, 0.68], [1.998, 3.995, 2.04], [1.998, 5.993, 3.4], [0.0, 5.993, 4.76], [0.0, 3.995, 6.121], [1.998, 3.995, 7.481], [1.998, 5.993, 8.841], [0.0, 5.993, 10.201], [3.995, 0.0, 0.68], [5.993, 0.0, 2.04], [5.993, 1.998, 3.4], [3.995, 1.998, 4.76], [3.995, 0.0, 6.121], [5.993, 0.0, 7.481], [5.993, 1.998, 8.841], [3.995, 1.998, 10.201], [3.995, 3.995, 0.68], [5.993, 3.995, 2.04], [5.993, 5.993, 3.4], [3.995, 5.993, 4.76], [3.995, 3.995, 6.121], [5.993, 3.995, 7.481], [5.993, 5.993, 8.841], [3.995, 5.993, 10.201]]}, "structure_after_relaxing": {"cell_A": [[7.99, 0.0, 0.0], [0.0, 7.99, 0.0], [0.0, 0.0, 10.894]], "symbols": ["Ge", "Si", "Ge", "Ge", "Ge", "Ge", "Si", "Ge", "Si", "Si", "Si", "Ge", "Si", "Ge", "Ge", "Ge", "Ge", "Si", "Si", "Si", "Ge", "Ge", "Ge", "Si", "Si", "Si", "Ge", "Si", "Si", "Ge", "Si", "Si"], "positions_A": [[0.0, 0.0, 0.74], [2.014, -0.028, 2.07], [2.028, 2.013, 3.378], [-0.031, 2.029, 4.745], [0.0, -0.0, 6.132], [2.016, 0.031, 7.519], [2.029, 2.015, 8.878], [0.031, 2.028, 10.237], [-0.0, 3.995, 0.733], [2.012, 4.024, 2.015], [2.029, 5.978, 3.378], [0.031, 5.961, 4.745], [0.0, 3.995, 6.128], [2.013, 3.964, 7.46], [2.028, 5.976, 8.878], [-0.031, 5.962, 10.237], [3.995, -0.0, 0.68], [5.976, 0.028, 2.07], [5.962, 2.013, 3.378], [4.023, 2.028, 4.743], [3.995, -0.0, 6.072], [5.975, -0.031, 7.519], [5.962, 2.015, 8.878], [3.966, 2.028, 10.234], [3.995, 3.995, 0.679], [5.978, 3.966, 2.015], [5.962, 5.977, 3.378], [3.967, 5.962, 4.743], [3.995, 3.995, 6.073], [5.977, 4.026, 7.46], [5.962, 5.976, 8.878], [4.024, 5.962, 10.234]]}}, "second_layer": {"material": "Si0.15625Ge0.84375", "cell": "one special quasirandom structure of 32 atoms", "unstrained_a_by_Vegards_law_A": 5.616, "mean_strain_in_plane_percent": 0.61, "strain_along_growth_axis_percent": -0.6, "mean_tensile_stress_in_plane_GPa": 1.0, "mean_bond_lengths_A": {"Ge–Ge": 2.449, "Si–Ge": 2.409, "Si–Si": 2.371}, "band_gap_eV": {"HSE06": 0.906, "HSE06 with spin–orbit coupling": 0.844}, "HSE06_valleys_above_conduction_edge_eV": {"L": [0.0, 0.01, 0.0, 0.01], "Δ": [0.13, 0.13, 0.0], "X": [0.24, 0.26, 0.14], "Γ": [0.35]}, "splitting_of_top_two_valence_bands_from_its_parents_under_this_strain_eV": 0.058, "small_cells_own_highest_level_above_the_valence_edge_eV": 0.003, "structure_before_relaxing": {"cell_A": [[7.99, 0.0, 0.0], [0.0, 7.99, 0.0], [0.0, 0.0, 11.168]], "symbols": ["Si", "Ge", "Ge", "Ge", "Si", "Ge", "Ge", "Ge", "Ge", "Ge", "Ge", "Ge", "Si", "Ge", "Ge", "Ge", "Ge", "Ge", "Si", "Si", "Ge", "Ge", "Ge", "Ge", "Ge", "Ge", "Ge", "Ge", "Ge", "Ge", "Ge", "Ge"], "positions_A": [[0.0, 0.0, 0.698], [1.998, 0.0, 2.094], [1.998, 1.998, 3.49], [0.0, 1.998, 4.886], [0.0, 0.0, 6.282], [1.998, 0.0, 7.678], [1.998, 1.998, 9.074], [0.0, 1.998, 10.47], [0.0, 3.995, 0.698], [1.998, 3.995, 2.094], [1.998, 5.993, 3.49], [0.0, 5.993, 4.886], [0.0, 3.995, 6.282], [1.998, 3.995, 7.678], [1.998, 5.993, 9.074], [0.0, 5.993, 10.47], [3.995, 0.0, 0.698], [5.993, 0.0, 2.094], [5.993, 1.998, 3.49], [3.995, 1.998, 4.886], [3.995, 0.0, 6.282], [5.993, 0.0, 7.678], [5.993, 1.998, 9.074], [3.995, 1.998, 10.47], [3.995, 3.995, 0.698], [5.993, 3.995, 2.094], [5.993, 5.993, 3.49], [3.995, 5.993, 4.886], [3.995, 3.995, 6.282], [5.993, 3.995, 7.678], [5.993, 5.993, 9.074], [3.995, 5.993, 10.47]]}, "structure_after_relaxing": {"cell_A": [[7.99, 0.0, 0.0], [0.0, 7.99, 0.0], [0.0, 0.0, 11.165]], "symbols": ["Si", "Ge", "Ge", "Ge", "Si", "Ge", "Ge", "Ge", "Ge", "Ge", "Ge", "Ge", "Si", "Ge", "Ge", "Ge", "Ge", "Ge", "Si", "Si", "Ge", "Ge", "Ge", "Ge", "Ge", "Ge", "Ge", "Ge", "Ge", "Ge", "Ge", "Ge"], "positions_A": [[-0.005, 0.009, 0.712], [1.97, 0.006, 2.082], [2.013, 1.993, 3.518], [-0.028, 1.998, 4.908], [-0.004, 0.005, 6.274], [1.973, 0.009, 7.64], [1.983, 1.993, 9.065], [-0.0, 1.969, 10.492], [-0.005, 3.986, 0.712], [1.997, 3.99, 2.106], [1.984, 5.998, 3.495], [-0.001, 5.993, 4.932], [-0.004, 3.99, 6.275], [1.969, 3.986, 7.647], [1.987, 5.997, 9.059], [-0.005, 6.021, 10.498], [4.0, 0.004, 0.703], [6.02, 0.032, 2.107], [5.979, 1.993, 3.517], [4.022, 1.993, 4.856], [4.001, 0.032, 6.251], [6.018, 0.004, 7.647], [6.007, 1.993, 9.065], [3.995, 1.997, 10.453], [3.999, 3.991, 0.703], [5.992, 3.963, 2.129], [6.006, 5.997, 3.495], [3.996, 5.997, 4.877], [4.0, 3.963, 6.251], [6.022, 3.991, 7.654], [6.003, 5.997, 9.059], [3.999, 5.993, 10.459]]}}, "superlattice_before_relaxing": {"cell_A": [[7.99, 0.0, 0.0], [0.0, 7.99, 0.0], [0.0, 0.0, 33.089]], "symbols": ["Ge", "Si", "Ge", "Ge", "Ge", "Ge", "Si", "Ge", "Si", "Si", "Si", "Ge", "Si", "Ge", "Ge", "Ge", "Ge", "Si", "Si", "Si", "Ge", "Ge", "Ge", "Si", "Si", "Si", "Ge", "Si", "Si", "Ge", "Si", "Si", "Ge", "Si", "Ge", "Ge", "Si", "Si", "Si", "Ge", "Ge", "Si", "Si", "Si", "Si", "Si", "Ge", "Si", "Si", "Ge", "Ge", "Ge", "Si", "Ge", "Ge", "Ge", "Ge", "Ge", "Ge", "Ge", "Si", "Ge", "Ge", "Ge", "Ge", "Ge", "Si", "Si", "Ge", "Ge", "Ge", "Ge", "Ge", "Ge", "Ge", "Ge", "Ge", "Ge", "Ge", "Ge", "Si", "Ge", "Ge", "Ge", "Ge", "Ge", "Ge", "Ge", "Ge", "Ge", "Si", "Si", "Ge", "Ge", "Ge", "Ge"], "positions_A": [[0.0, 0.0, 0.74], [2.014, 7.962, 2.07], [2.028, 2.013, 3.378], [7.959, 2.029, 4.745], [0.0, 7.99, 6.132], [2.016, 0.031, 7.519], [2.029, 2.015, 8.878], [0.031, 2.028, 10.237], [0.0, 3.995, 0.733], [2.012, 4.024, 2.015], [2.029, 5.978, 3.378], [0.031, 5.961, 4.745], [0.0, 3.995, 6.128], [2.013, 3.964, 7.46], [2.028, 5.976, 8.878], [7.959, 5.962, 10.237], [3.995, 7.99, 0.68], [5.976, 0.028, 2.07], [5.962, 2.013, 3.378], [4.023, 2.028, 4.743], [3.995, 0.0, 6.072], [5.975, 7.96, 7.519], [5.962, 2.015, 8.878], [3.966, 2.028, 10.234], [3.995, 3.995, 0.679], [5.978, 3.966, 2.015], [5.962, 5.977, 3.378], [3.967, 5.962, 4.743], [3.995, 3.995, 6.073], [5.977, 4.026, 7.46], [5.962, 5.976, 8.878], [4.024, 5.962, 10.234], [0.0, 0.0, 11.634], [2.014, 7.962, 12.964], [2.028, 2.013, 14.272], [7.959, 2.029, 15.639], [0.0, 3.995, 11.627], [2.012, 4.024, 12.91], [2.029, 5.978, 14.272], [0.031, 5.961, 15.639], [3.995, 7.99, 11.574], [5.976, 0.028, 12.964], [5.962, 2.013, 14.272], [4.023, 2.028, 15.637], [3.995, 3.995, 11.573], [5.978, 3.966, 12.91], [5.962, 5.977, 14.272], [3.967, 5.962, 15.637], [7.985, 0.009, 17.053], [1.97, 0.006, 18.423], [2.013, 1.993, 19.859], [7.963, 1.998, 21.249], [7.986, 0.005, 22.615], [1.973, 0.009, 23.981], [1.983, 1.993, 25.406], [7.99, 1.969, 26.833], [7.985, 3.986, 17.053], [1.997, 3.99, 18.447], [1.984, 5.998, 19.836], [7.989, 5.993, 21.273], [7.986, 3.99, 22.616], [1.969, 3.986, 23.988], [1.987, 5.997, 25.4], [7.986, 6.021, 26.839], [4.0, 0.004, 17.044], [6.02, 0.032, 18.448], [5.979, 1.993, 19.858], [4.022, 1.993, 21.197], [4.001, 0.032, 22.592], [6.018, 0.004, 23.988], [6.007, 1.993, 25.406], [3.995, 1.997, 26.794], [3.999, 3.991, 17.044], [5.992, 3.963, 18.471], [6.006, 5.997, 19.836], [3.996, 5.997, 21.219], [4.0, 3.963, 22.592], [6.022, 3.991, 23.995], [6.003, 5.997, 25.4], [3.999, 5.993, 26.8], [7.985, 0.009, 28.218], [1.97, 0.006, 29.588], [2.013, 1.993, 31.024], [7.963, 1.998, 32.414], [7.985, 3.986, 28.218], [1.997, 3.99, 29.612], [1.984, 5.998, 31.001], [7.989, 5.993, 32.438], [4.0, 0.004, 28.209], [6.02, 0.032, 29.613], [5.979, 1.993, 31.023], [4.022, 1.993, 32.362], [3.999, 3.991, 28.209], [5.992, 3.963, 29.636], [6.006, 5.997, 31.001], [3.996, 5.997, 32.383]]}, "superlattice_after_relaxing": {"cell_A": [[7.99, 0.0, 0.0], [0.0, 7.99, 0.0], [0.0, 0.0, 33.089]], "symbols": ["Ge", "Si", "Ge", "Ge", "Ge", "Ge", "Si", "Ge", "Si", "Si", "Si", "Ge", "Si", "Ge", "Ge", "Ge", "Ge", "Si", "Si", "Si", "Ge", "Ge", "Ge", "Si", "Si", "Si", "Ge", "Si", "Si", "Ge", "Si", "Si", "Ge", "Si", "Ge", "Ge", "Si", "Si", "Si", "Ge", "Ge", "Si", "Si", "Si", "Si", "Si", "Ge", "Si", "Si", "Ge", "Ge", "Ge", "Si", "Ge", "Ge", "Ge", "Ge", "Ge", "Ge", "Ge", "Si", "Ge", "Ge", "Ge", "Ge", "Ge", "Si", "Si", "Ge", "Ge", "Ge", "Ge", "Ge", "Ge", "Ge", "Ge", "Ge", "Ge", "Ge", "Ge", "Si", "Ge", "Ge", "Ge", "Ge", "Ge", "Ge", "Ge", "Ge", "Ge", "Si", "Si", "Ge", "Ge", "Ge", "Ge"], "positions_A": [[-0.005, 0.006, 0.739], [2.011, 7.978, 2.067], [2.025, 2.015, 3.387], [7.958, 2.03, 4.753], [0.001, 7.987, 6.133], [2.016, 0.031, 7.525], [2.029, 2.018, 8.883], [0.033, 2.032, 10.245], [-0.005, 3.988, 0.72], [2.013, 4.006, 2.001], [2.031, 5.975, 3.355], [0.036, 5.959, 4.737], [0.001, 3.998, 6.129], [2.013, 3.964, 7.461], [2.029, 5.973, 8.883], [7.958, 5.959, 10.244], [4.002, 8.023, 0.697], [5.98, 0.028, 2.079], [5.965, 2.014, 3.38], [4.025, 2.029, 4.742], [3.994, -0.002, 6.072], [5.974, 7.957, 7.523], [5.962, 2.018, 8.882], [3.965, 2.034, 10.243], [4.001, 3.963, 0.669], [5.979, 3.965, 2.012], [5.96, 5.974, 3.378], [3.962, 5.96, 4.735], [3.994, 3.996, 6.072], [5.977, 4.029, 7.46], [5.96, 5.973, 8.884], [4.024, 5.957, 10.242], [0.001, -0.001, 11.634], [2.016, 7.957, 12.962], [2.028, 2.0, 14.272], [7.964, 1.973, 15.642], [0.001, 3.997, 11.642], [2.008, 4.03, 12.935], [2.025, 5.991, 14.299], [0.018, 6.018, 15.667], [3.994, 7.989, 11.572], [5.973, 0.03, 12.956], [5.962, 2.0, 14.279], [4.019, 2.002, 15.636], [3.994, 3.997, 11.594], [5.982, 3.966, 12.93], [5.964, 5.991, 14.277], [3.979, 5.989, 15.648], [7.984, 0.013, 17.036], [1.976, 0.014, 18.399], [2.019, 1.992, 19.848], [7.961, 1.997, 21.23], [7.987, 0.005, 22.601], [1.971, 0.009, 23.975], [1.982, 1.991, 25.405], [7.991, 1.967, 26.839], [7.983, 3.983, 17.046], [2.004, 3.982, 18.428], [1.988, 5.999, 19.81], [7.992, 5.993, 21.253], [7.987, 3.99, 22.602], [1.967, 3.986, 23.983], [1.985, 5.999, 25.399], [7.985, 6.022, 26.846], [4.001, 0.006, 16.996], [6.013, 0.029, 18.425], [5.974, 1.992, 19.839], [4.024, 1.992, 21.19], [4.0, 0.031, 22.587], [6.021, 0.003, 23.981], [6.009, 1.991, 25.405], [3.995, 1.994, 26.794], [4.001, 3.99, 17.006], [5.984, 3.968, 18.455], [6.001, 6.0, 19.823], [3.992, 5.999, 21.208], [4.0, 3.964, 22.586], [6.025, 3.992, 23.989], [6.004, 5.999, 25.399], [4.0, 5.996, 26.799], [7.986, 0.008, 28.234], [1.973, 0.003, 29.608], [2.02, 1.999, 31.034], [7.967, 2.023, 32.413], [7.985, 3.986, 28.226], [2.002, 3.992, 29.617], [1.992, 5.991, 31.022], [7.983, 5.967, 32.439], [3.999, 0.004, 28.217], [6.016, 0.034, 29.63], [5.972, 1.999, 31.041], [4.018, 2.015, 32.393], [3.999, 3.991, 28.206], [5.987, 3.961, 29.639], [5.998, 5.991, 31.01], [4.003, 5.974, 32.418]]}, "run_times": ["r²SCAN+rVV10 relaxation of a strained layer in VASP, 2 runs (32 atoms): 1,088 to 1,433 s each on 16 vCPUs (AMD EPYC, Intel Xeon).", "r²SCAN and HSE06 levels of a strained layer in VASP, 2 runs (32 atoms): 1,509 to 3,669 s each on 16 vCPUs (AMD EPYC).", "r²SCAN levels of a strained layer, without and with spin–orbit coupling, in VASP, 2 runs (32 atoms): 474 to 1,397 s each on 16 vCPUs (AMD EPYC).", "r²SCAN relaxation of the superlattice in VASP (96 atoms): 1,849 s on 60 vCPUs (AMD EPYC)."]}